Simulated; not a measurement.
{"material": "monolayer SnS on Al(110)", "family": "contacts to monolayer semiconductors", "design": {"channel": "SnS", "contact": "Al", "face": "(110)"}, "system": "monolayer SnS on Al(110)", "channel": "SnS", "contact": "Al", "contact_structure": "fcc", "contact_face": "(110)", "method": "One unstrained sheet on a slab of the contact, relaxed in r²SCAN+rVV10 by our DFT code, with 0.1 eV of Gaussian smearing, from a structure that the learned potential PET-MAD had chosen and relaxed. The free sheet's HSE06 band edges, with spin–orbit shifts from r²SCAN in VASP, are placed by the electrostatic potential at the sheet's innermost atoms. The values are the cells' weighted mean.", "check_against_measurements": {"summary": "Against published spectra of 18 monolayers on clean conductors (such as those of Bruix et al.), hole barriers were 0.20 eV off (root mean square, and 0.64 at worst), and the change from one channel to another 0.13 eV off, while three monolayer transistors' electron barriers (Xing et al. and Liu et al.) were 0.16 to 0.63 eV under the calculated ones. The change from one contact to another is much less sure: in those spectra it was 0.23 eV off, no better than predicting no change (0.20), and in devices, mostly of thicker flakes that were calculated as one sheet, it was 0.34 eV off against 0.42, a gain that rests on one laboratory's series, with only 5 of 14 large calculated changes measured at half their size or more. One more measured contact gave no result, as its relaxation didn't settle. A later comparison, with one spectrum each of MoSSe, WSSe, PtTe₂, phosphorene, arsenene and PbI₂ (such as that of Sakano et al.), was worse: their hole barriers were 0.38 eV off (0.73 for phosphorene), and a change of channel 0.41 eV, against 0.73 for predicting none. Beyond those, only the dichalcogenides of Mo and W, PtSe₂, InSe and GaSe were compared. The other properties, the metallic compounds and most of the other contacts weren't.", "properties": {"electron barrier": {"bar": "missed, with an error of 0.23 eV in a change of contact in spectra, against 0.20 for predicting no change, though it met the bar in devices and, over all the spectra, for a change of channel", "least_change_taken_as_resolved": "0.45 eV"}, "hole barrier": {"bar": "missed, with an error of 0.23 eV in a change of contact in spectra, against 0.20 for predicting no change, though it met the bar in devices and, over all the spectra, for a change of channel", "least_change_taken_as_resolved": "0.45 eV"}}, "failed": {"a barrier's change between two contacts, against spectra": "an error in a change of 0.23 eV, against a bar of 0.40 and 0.20 for predicting no change, though it beat that against devices"}}, "limits": "This is an ideal, clean and static contact to an undoped sheet, unlike a metal that is evaporated straight onto one. The free sheet's edges are moved rigidly, which leaves out the contact's screening of the gap and the mixing of their states. Barriers read from transistors can be far lower. Only pure Fe, Co and Ni have spin, and no charge density wave is looked for, though a contact's free top layer can relax into one. The sheet can shift one thin slab's work function by up to about 0.3 eV.", "caution": "Some of these results are doubtful; see the notes after them.", "definitions": "The electron barrier is the sheet's conduction edge less the Fermi level, and the hole barrier the Fermi level less its valence edge. The spacing is between the two facing planes of atoms. The work of separation parts the two without letting either relax.", "free_sheet": {"structure": "puckered", "lattice_A": [3.959, 4.351], "ionisation_energy_eV": 5.134, "electron_affinity_eV": 2.996}, "values": {"electron_barrier_eV": 0.74, "hole_barrier_eV": 1.398, "work_function_of_slab_underside_eV": 4.12, "vacuum_level_change_on_adding_sheet_eV": -0.266, "rigid_work_of_separation_J_per_m2": 0.85, "spacing_between_outer_planes_A": 2.336}, "cells": [{"contact_thickness": "6 planes", "contact_strains": [0.0284, -0.0074], "area_A2": 34.45, "weight": 0.5, "values": {"electron_barrier_eV": 0.714, "hole_barrier_eV": 1.424, "work_function_of_slab_underside_eV": 4.065, "vacuum_level_change_on_adding_sheet_eV": -0.257, "rigid_work_of_separation_J_per_m2": 0.873, "spacing_between_outer_planes_A": 2.31}, "largest_force_eV_per_A": 0.012, "structure_from_learned_potential": {"cell_A": [[3.959, 0.0, 0.0], [0.0, 8.701, 0.0], [0.0, 0.0, 26.379]], "symbols": ["Sn", "Sn", "S", "S", "Sn", "Sn", "S", "S", "Al", "Al", "Al", "Al", "Al", "Al", "Al", "Al", "Al", "Al", "Al", "Al", "Al", "Al", "Al", "Al", "Al", "Al"], "positions_A": [[1.981, 2.132, 16.198], [3.954, 3.94, 19.379], [1.976, 2.228, 18.865], [3.954, 4.385, 16.832], [1.977, 6.2, 16.232], [3.954, 8.374, 19.112], [1.975, 6.638, 18.83], [3.953, 8.854, 16.427], [-0.002, -0.023, 13.981], [0.002, 2.917, 13.829], [-0.003, 5.821, 13.812], [1.977, 7.3, 12.606], [1.98, 1.414, 12.642], [1.978, 4.357, 12.61], [0.0, 5.801, 11.099], [0.0, 0.0, 11.099], [0.0, 2.9, 11.099], [1.98, 4.351, 9.775], [1.98, 7.251, 9.775], [1.98, 1.45, 9.775], [0.0, 2.9, 8.281], [0.0, 5.801, 8.281], [0.0, 0.0, 8.281], [1.98, 1.45, 7.0], [1.98, 4.351, 7.0], [1.98, 7.251, 7.0]]}, "structure_after_dft": {"cell_A": [[3.959, 0.0, 0.0], [0.0, 8.701, 0.0], [0.0, 0.0, 26.379]], "symbols": ["Sn", "Sn", "S", "S", "Sn", "Sn", "S", "S", "Al", "Al", "Al", "Al", "Al", "Al", "Al", "Al", "Al", "Al", "Al", "Al", "Al", "Al", "Al", "Al", "Al", "Al"], "positions_A": [[1.981, 2.14, 16.167], [3.958, 3.873, 19.367], [1.978, 2.165, 18.852], [3.958, 4.352, 16.856], [1.98, 6.171, 16.205], [3.958, 8.372, 19.06], [1.978, 6.647, 18.766], [3.957, 8.816, 16.36], [-0.001, -0.017, 13.95], [-0.001, 2.912, 13.85], [-0.001, 5.832, 13.828], [1.979, 7.289, 12.55], [1.979, 1.428, 12.579], [1.979, 4.356, 12.564], [0.0, 5.801, 11.102], [0.0, 0.0, 11.102], [0.0, 2.9, 11.102], [1.98, 4.351, 9.786], [1.98, 7.251, 9.786], [1.98, 1.45, 9.786], [0.0, 2.9, 8.326], [0.0, 5.801, 8.326], [0.0, 0.0, 8.326], [1.98, 1.45, 7.042], [1.98, 4.351, 7.042], [1.98, 7.251, 7.042]]}}, {"contact_thickness": "7 planes", "contact_strains": [0.0284, -0.0074], "area_A2": 34.45, "weight": 0.5, "values": {"electron_barrier_eV": 0.766, "hole_barrier_eV": 1.372, "work_function_of_slab_underside_eV": 4.174, "vacuum_level_change_on_adding_sheet_eV": -0.276, "rigid_work_of_separation_J_per_m2": 0.827, "spacing_between_outer_planes_A": 2.363}, "largest_force_eV_per_A": 0.033, "structure_from_learned_potential": {"cell_A": [[3.959, 0.0, 0.0], [0.0, 8.701, 0.0], [0.0, 0.0, 27.805]], "symbols": ["Sn", "Sn", "S", "S", "Sn", "Sn", "S", "S", "Al", "Al", "Al", "Al", "Al", "Al", "Al", "Al", "Al", "Al", "Al", "Al", "Al", "Al", "Al", "Al", "Al", "Al", "Al", "Al", "Al"], "positions_A": [[1.976, 7.933, 17.615], [3.951, 9.736, 20.805], [1.973, 8.025, 20.284], [3.951, 10.183, 18.26], [1.974, 11.996, 17.65], [3.95, 14.172, 20.532], [1.972, 12.439, 20.248], [3.952, 14.65, 17.841], [0.002, 0.014, 15.261], [-0.002, 2.921, 15.241], [-0.002, 5.775, 15.4], [1.98, 7.218, 14.049], [1.98, 1.456, 14.018], [1.978, 4.398, 14.014], [0.0, 5.801, 12.536], [0.0, 0.0, 12.536], [0.0, 2.9, 12.536], [1.98, 4.351, 11.153], [1.98, 7.251, 11.153], [1.98, 1.45, 11.153], [0.0, 2.9, 9.763], [0.0, 5.801, 9.763], [0.0, 0.0, 9.763], [1.98, 1.45, 8.304], [1.98, 4.351, 8.304], [1.98, 7.251, 8.304], [0.0, 0.0, 7.0], [0.0, 2.9, 7.0], [0.0, 5.801, 7.0]]}, "structure_after_dft": {"cell_A": [[3.959, 0.0, 0.0], [0.0, 8.701, 0.0], [0.0, 0.0, 27.805]], "symbols": ["Sn", "Sn", "S", "S", "Sn", "Sn", "S", "S", "Al", "Al", "Al", "Al", "Al", "Al", "Al", "Al", "Al", "Al", "Al", "Al", "Al", "Al", "Al", "Al", "Al", "Al", "Al", "Al", "Al"], "positions_A": [[1.976, 7.898, 17.652], [3.952, 9.705, 20.814], [1.973, 7.996, 20.338], [3.954, 10.167, 18.276], [1.976, 11.975, 17.694], [3.953, 14.17, 20.542], [1.973, 12.444, 20.278], [3.954, 14.63, 17.833], [0.001, 0.032, 15.271], [0.001, 2.911, 15.246], [0.0, 5.779, 15.411], [1.98, 7.21, 14.026], [1.98, 1.461, 13.998], [1.981, 4.394, 13.978], [0.0, 5.801, 12.513], [0.0, 0.0, 12.513], [0.0, 2.9, 12.513], [1.98, 4.351, 11.142], [1.98, 7.251, 11.142], [1.98, 1.45, 11.142], [0.0, 2.9, 9.76], [0.0, 5.801, 9.76], [0.0, 0.0, 9.76], [1.98, 1.45, 8.304], [1.98, 4.351, 8.304], [1.98, 7.251, 8.304], [0.0, 0.0, 6.992], [0.0, 2.9, 6.992], [0.0, 5.801, 6.992]]}}], "notes_on_the_results": {"notes": ["some of the sheet's atoms lie about a bond's length from the contact's, so mixed states may lie in its gap"]}, "run_times": ["starting structure from the learned potential PET-MAD, 2 runs (26 to 29 atoms): 29 to 30 s each on 16 vCPUs (AMD EPYC).", "r²SCAN+rVV10 relaxation in our DFT code, 2 runs (26 to 29 atoms): 50 to 65 s each on 16 vCPUs (AMD EPYC, Intel Xeon).", "r²SCAN+rVV10 single point in our DFT code, 2 runs (26 to 29 atoms): 40 to 59 s each on 16 vCPUs (AMD EPYC, Intel Xeon).", "r²SCAN+rVV10 single points on the whole and its two parts in our DFT code, 2 runs (26 to 29 atoms): 44 to 47 s each on 16 vCPUs (AMD EPYC)."]}